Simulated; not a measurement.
{"formula": "LaCuOSe", "space_group": "P4/nmm", "property": "a calculation that gave no result", "of": "the gap's shift by zero-point motion and by warming, and its slope", "method": {"name": "the gap with temperature, starting from the crystal as relaxed in r²SCAN", "program": "Our DFT code; VASP 6.6.1", "settings": {"functional": "r2SCAN"}, "in_general": "Second-order perturbation theory (Allen, Heine and Cardona, non-adiabatic) shifts the ground state's band edges by PBEsol's or r²SCAN's harmonic phonons, corrected for long polar waves. Thermal expansion comes from a learned potential, which relaxes the crystal itself, and its effect from the ground state's method. Anharmonicity, spin–orbit coupling and excitons are omitted. PBE's zero-point shifts mostly lie within 25% of measured ones (Miglio and others, 2020), and slopes are usually too gentle. A run that names no functional takes r²SCAN where the tool allows that for the crystal, and otherwise PBEsol. In our tests on 15 crystals, r²SCAN's zero-point shifts were 40% over measured ones at the median. PBEsol's shifts are ABINIT's or Quantum ESPRESSO 7.5's, with our own pseudopotentials. r²SCAN's are VASP's, from displaced supercells. Our scripts join the sums and work out α, the expansion, supercells' force constants and, outside ABINIT, the longest waves."}, "notes": ["Its times may leave out other runs that it had begun."], "structure": {"origin_choice": 2, "cell": {"a": 4.057, "c": 8.815}, "sites": [["La", "2c", 0.25, 0.25, 0.3596], ["Cu", "2a", 0.75, 0.25, 0], ["O", "2b", 0.75, 0.25, 0.5], ["Se", "2c", 0.25, 0.25, 0.8331]], "relaxed_in": "r²SCAN", "starting_structure": "a measured one from the Crystallography Open Database"}, "notes_on_the_results": {"notes": ["It was stopped before it finished."]}, "run_times": {"this_calculation": ["Our DFT code, r²SCAN single point (8 atoms, 100 k-points): 5 s on 4 vCPUs (AMD EPYC).", "Our DFT code, r²SCAN DFPT permittivity and Born charges with their ground state (8 atoms, 100 k-points, further k-points of its own for the field's response): 57 s on 4 vCPUs (AMD EPYC)."]}}